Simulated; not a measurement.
{"formula": "MnSi", "space_group": "P2_13", "property": "optical response and colour of a metal", "method": {"name": "r²SCAN", "program": "dft", "known_error": "In our tests on 21 metals, its reflectance near 633 nm missed the measured one by 4 percentage points in the median, but by 19 to 28 in copper, TiN and AuAl₂, and in an earlier test by 38 in VN."}, "notes": ["The spectrum is that of independent particles, without local fields or spin–orbit coupling. The free electrons' damping isn't calculated, but taken as 0.1 eV. The transitions between bands are smeared by 0.1 eV, and their lifetimes, which would smooth peaks and dips, are left out.", "A reflectance is a flat surface's at normal incidence, and the colour is that of its mirror reflection in daylight. They and ε are means over polarisations. The film is free-standing and has that mean ε, and the sunlight is AM1.5G. The sphere is far smaller than the wavelength, and a value for a range is a mean over photon energy. The dip is the lowest clear local minimum from 390 to 750 nm, and its place is only rough.", "These are the figures of the magnetic order that is given, and can change much with that order. The plasma energy and colour can be far off if the moments are false.", "The lowest plasmon is taken as the first energy at which ε₁ rises through zero with an ε₂ under 2, or under 5 if that zero is sharp. The strongest peak of energy loss can lie far higher. Over 8 eV ε₁ often grazes zero, so the plasmon can be many eV wide, and another zero could have counted. Its energy hasn't been tested against measurement.", "The remaining notes are on the crystal's structure and ground state.", "r²SCAN can give a metal moments that are too large, or that the real one lacks, and can choose the wrong order."], "structure": {"cell": {"a": 4.556}, "sites": [["Mn", "4a", 0.1109, 0.1109, 0.1109], ["Si", "4a", 0.4047, 0.4047, 0.4047]], "relaxed_in": "r²SCAN", "starting_structure": "a measured one from the Crystallography Open Database"}, "values": {"unscreened_plasma_energy_of_free_electrons_eV": 2.86, "lowest_plasmon_eV": 21.51, "interband_onset_eV": null, "reflectance_percent": {"450 nm": 45, "550 nm": 47, "633 nm": 46, "650 nm": 45}, "permittivity_at_633_nm": {"ε1": 9.8, "ε2": 17}, "dip_in_reflectance": {"wavelength_nm": 660, "reflectance_percent": 45}, "interband_ε2": {"0.5 eV": 40, "0.75 eV": 45, "1 eV": 32, "1.25 eV": 22, "1.5 eV": 19, "2 eV": 18, "3 eV": 12, "5 eV": 10}, "colour_CIELAB": {"L*": 75, "a*": -3, "b*": 2, "C*": 3}, "sunlight_absorbed_by_an_opaque_piece_percent": 50, "daylight_through_a_10_nm_film_percent": 24, "absorption_of_a_small_sphere_in_water_um2_per_um3": {"400 to 700 nm": 13, "700 to 1350 nm": 5.5}, "mean_interband_ε2_from_800_to_2500_nm": 31}, "measured": ["The measured plasma energy is 2.32 eV, from 10 to 300 K, by infrared reflectance and ellipsometry, on a single crystal (Mena et al., arXiv:cond-mat/0302608, 2003).", "Measured: plasma energy 2.32 eV (generalised Drude fit to infrared conductivity)."], "ground_state": {"method": "r²SCAN", "program": "dft", "energy_above_hull_meV_per_atom": 0, "magnetic_order": "ferromagnetic"}, "notes_on_the_results": {"notes": ["The mean ε₁ first rises through zero at 0.35 eV, but with an ε₂ of 43 that is too damped to count as a plasmon. The lowest zero that is sharp, or has little loss, is the plasmon at 21.51 eV.", "Up to 8 eV, the mean ε₂ of the transitions between bands has local peaks of 45 at 0.7 eV and 16 at 6.6 eV. It is already over 1 at 0.3 eV, the lowest energy that is looked at, so no onset is given. A clear window, in which it stays under 1 just above the plasmon, is looked for only where the plasmon lies under 5 eV.", "The absorption of a small sphere of it in water has no strong, clear peak between 0.5 and 5 eV, but rises to 30 μm² per μm³ by 5 eV. The sphere's plasmon needs ε₁ near −3.5 and a small ε₂."]}, "run_times": {"this_property": ["r²SCAN single point with independent-particle optics (8 atoms, 1,024 k-points, 52 empty bands, spin-polarised): 22 min on 4 vCPUs (Intel Xeon)."]}}